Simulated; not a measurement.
{"formula": "Cr2GaC", "space_group": "R3m", "property": "electric field gradients and quadrupole couplings", "method": {"name": "r²SCAN", "program": "dft", "known_error": "In our tests on 74 crystals, none a known magnet or with a U, 83 quadrupole couplings lay typically 10% from the measured ones, but small ones can be far off, and in four salts with nearly degenerate d orbitals Fe's Mössbauer splittings were mostly 1.6 to 3 times too large."}, "notes": ["The gradients are for atoms at rest. Vzz is the tensor's principal value of largest size. A coupling is the size of eQVzz/h, for the isotope's tabulated quadrupole moment Q (Stone, IAEA, INDC(NDS)-0833, 2021). A site's number counts its element's sites in the structure's order.", "The gradients are those of the magnetic state, whose order, uneven filling of the orbitals or slight distortion can give a site a gradient or an asymmetry that the structure's symmetry forbids. Where it makes a site's atoms differ, the largest is given. An NQR line leaves out the hyperfine field of that order, which would split it.", "The remaining notes are on the crystal's structure and ground state.", "r²SCAN puts the magnetic metals Cr, Fe and Co too low in energy beside many of their compounds, so one that has been made can seem unstable, most of all where that element is among its competing phases.", "A non-collinear magnetic order, of which none was calculated, may be lower.", "r²SCAN can give a metal moments that are too large, or that the real one lacks, and can choose the wrong order."], "caution": "Some of these results are doubtful; see the notes after them.", "values": {"sites": {"Cr1": {"Vzz_1e21_V_per_m2": 0.82, "asymmetry": 0.44, "isotope": "53Cr", "quadrupole_coupling_size_MHz": 2.99, "highest_NQR_line_MHz": 1.54}, "Cr2": {"Vzz_1e21_V_per_m2": -0.94, "asymmetry": 0.73, "isotope": "53Cr", "quadrupole_coupling_size_MHz": 3.4, "highest_NQR_line_MHz": 1.84}, "Ga": {"Vzz_1e21_V_per_m2": -11.5, "asymmetry": 0.14, "Vzz_axis": "along c", "isotope": "69Ga", "quadrupole_coupling_size_MHz": 47.7, "highest_NQR_line_MHz": 23.9}, "C": {"Vzz_1e21_V_per_m2": -0.54, "asymmetry": 0.36}}}, "structure": {"cell": {"a": 2.866, "c": 19.238}, "sites": [["Cr", "3a", 0, 0, 0], ["Cr", "3a", 0, 0, 0.2167], ["Ga", "3a", 0, 0, 0.4415], ["C", "3a", 0, 0, 0.6086]], "relaxed_in": "r²SCAN", "starting_structure": "a calculated one from the Alexandria database"}, "ground_state": {"method": "r²SCAN", "program": "dft", "energy_above_hull_meV_per_atom": 31, "magnetic_order": "antiferromagnetic"}, "notes_on_the_results": {"notes": ["Among the atoms of Ga, Vzz lies along 2 different directions.", "By Löwdin's projections, Ga's p orbital along the axis of Vzz holds 0.96 electrons, and the two across it 0.65 each on average. These counts move charge from anions to cations, so they compare only between sites with like neighbours, and to about 0.03 electron. In our tests such counts followed large changes of a gradient, but not always those of about 10%.", "At Cr1, Cr2 and C, a coarser mesh of k-points may change the gradient by up to a quarter, or by 0.04 × 10²¹ V/m² where it is small.", "The remaining notes are on the crystal's structure and ground state.", "The crystal lies 31 meV per atom above another structure of this formula, one from the Materials Project in space group P6_3/mmc.", "In its magnetic order, a distortion strains the crystal by up to 0.7% and shifts atoms by up to 0.04 Å, which is averaged out in the structure that is given."]}, "run_times": {"this_property": ["r²SCAN single point with electric field gradients, 2 runs (16 atoms, spin-polarised): 2.1 min (480 k-points) and 5.1 min (1,008 k-points) on 16 vCPUs (AMD EPYC).", "r²SCAN single point (16 atoms, 1,568 k-points, spin-polarised): 5.8 min on 16 vCPUs (AMD EPYC).", "Together these used 3.5 vCPU-hours."]}}